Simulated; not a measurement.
{"formula": "Cd3SiO5", "space_group": "P4/nmm", "property": "orbital make-up of the electronic states", "method": {"name": "r²SCAN, with Löwdin's projections of the states", "program": "our DFT code", "known_error": "In our tests on 61 crystals, our DFT code and VASP agreed within 0.05 eV on a centre and 1 point on a share nine times in ten, but another choice of orbitals often changes a share by 10 to 60% of itself, and typically moves a centre by 0.1 eV, or by 0.3 for an early metal's d and 0.7 for a metal's p."}, "notes": ["Our DFT code projects the states on free atoms' orbitals, made orthogonal by Löwdin's method, and our own script averages over energy, so counts and shares are approximate.", "A shell's centre is the mean energy of the middle 80% of its filled states, over all its element's atoms, and its marks are the means around their 10% and 90% points. Its count includes its share of the bonds, so a formally empty shell has one too.", "What a shell has below the lowest energy that is counted, as in the 2s bands of N, O and F, is left out, so its count can be short.", "In our tests against measurement (in arXiv:1505.05245 and arXiv:2007.11150), r²SCAN put the d states of Zn and Cd 1.6 to 3.2 eV too high.", "Energies are from the valence-band top, and states are counted down to −12 eV, or −17 for Cd 4d. A shell may have gaps between its marks, so its centre is a mean and needn't be a level. Weight in a distant band can pull a mark far out, and the centre too.", "The shares of the highest filled and the lowest empty state are means over any states that are degenerate with them. Those within 0.3 eV can differ, since a flatter band nearby can outweigh that state.", "The remaining notes are on the crystal's structure and ground state.", "The gap of an oxide of Zn, Cd, In or tetravalent Sn in r²SCAN is often half the real one."], "caution": "Some of these results are doubtful; see the notes after them.", "structure": {"origin_choice": 2, "cell": {"a": 6.827, "c": 4.997}, "sites": [["Cd", "2c", 0.25, 0.25, 0.4647], ["Cd", "4d", 0, 0, 0], ["Si", "2b", 0.75, 0.25, 0.5], ["O", "2c", 0.25, 0.25, 0.8938], ["O", "8i", 0.25, 0.5607, 0.3008]], "relaxed_in": "r²SCAN", "starting_structure": "a calculated one from the Materials Project"}, "values": {"filled_shells": {"Cd 4d": {"electrons_per_atom": 10.0, "centre_eV": -6.45, "lower_mark_eV": -7.1, "upper_mark_eV": -4.7}, "Si 3p": {"electrons_per_atom": 0.9, "centre_eV": -4.37, "lower_mark_eV": -6.9, "upper_mark_eV": -2.3}, "O 2p": {"electrons_per_atom": 5.3, "centre_eV": -2.61, "lower_mark_eV": -6.2, "upper_mark_eV": -0.5}}, "shares_within_0.3_eV_of_the_valence_band_top_percent": {"O 2p": 87, "Cd 4d": 9, "the rest": 4}, "shares_within_0.3_eV_of_the_conduction_band_bottom_percent": {"O 2p": 8, "Cd 4d": 1, "the rest": 91}, "shares_of_the_highest_filled_state_percent": {"O 2p": 88, "Cd 4d": 9, "the rest": 3}, "shares_of_the_lowest_empty_state_percent": {"O 2p": 3, "Cd 4d": 1, "the rest": 96}}, "ground_state": {"method": "r²SCAN", "program": "our DFT code", "energy_above_hull_meV_per_atom": 1, "magnetic_order": "none"}, "notes_on_the_results": {"notes": ["The rest of the states lies in shells that aren't named, such as most elements' outer s, or in no orbital, as between the atoms. At the conduction-band bottom it is so large that the named shells are a poor description. Most metals' empty p shells aren't projected on, so their neighbours' counts and shares take in part of that weight."]}, "run_times": {"this_property": ["Our DFT code, r²SCAN single point with density of states (18 atoms, 80 k-points, 704-point k-mesh for the density of states): 20 s on 16 vCPUs (AMD EPYC)."]}}